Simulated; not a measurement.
{"material": "amorphous BTaO₄ on monolayer WS₂", "family": "amorphous insulators on monolayer channels", "design": {"channel": "WS2", "host": "Ta", "guest": "B", "share": 0.5, "nitrogen": 0}, "what": "one cell of amorphous BTaO₄", "formula": "Ta18B18O72", "method": "Quenched from the melt with the learned potential PET-MAD, which also gave the vibrations, and relaxed with its cell in r²SCAN (our DFT code). The gap with vibrations is from one snapshot, so its difference from the gap at rest is noisy. A gap is at Γ. It passes over one filled level for every 20 anions, and up to as many empty ones that are spread over fewer than ten atoms. The optical permittivity is from r²SCAN in VASP.", "check_against_measurements": {"summary": "This method failed its check, against 20 barriers for holes by photoemission on MoS₂ and WS₂ of one or more layers. A change of insulator was 1.31 eV off (root mean square), where 0.5 was allowed and predicting no change gives 1.28. The values were 1.0 eV off, and the worst, one each of TiO₂ and ZnO, 2.5 eV. Three changes of channel on silica were 0.95 eV off, against 0.57. Six conduction edges by internal photoemission were from 0.4 eV too low to 1.4 eV too high. These figures are from before hydrogen was tethered to the anions in the melt. The channel's gap, which the barrier for electrons subtracts, is unchecked, as are the density, the permittivity and the bonds.", "properties": {}}, "caveats": ["By our own rule, a cell is partly crystallised if its cations' strongest Bragg peak is over half a perfect crystal's. Glassy ones have 0.15 to 0.4 of it, and some lie between.", "The hybrid's gaps of these glasses can miss those of real films by about 2 eV either way. Silica's is 9.9 eV against a measured 8.9 (Afanas'ev and Stesmans, 2000)."], "quench_ps": 14.1, "partly_crystallised": false, "density_g_cm3": 4.94, "optical_permittivity_zz": 3.191, "gap_ev": {"r2scan": 4.231, "hse06": 5.325, "dielectric_dependent_pbe0": 6.7, "dielectric_dependent_pbe0_with_vibrations": 6.425}, "cations": {"B": {"anions_around": 3.0, "median_bond_angstrom": 1.365}, "Ta": {"anions_around": 5.611, "median_bond_angstrom": 1.941}}, "largest_force_left_ev_angstrom": 0.053, "structure_from_learned_potential": {"lattice_angstrom": [[11.674, 0.0, 0.0], [0.0, 11.674, 0.0], [0.0, 0.0, 11.674]], "sites_fractional": [["Ta", 0.716, 0.8545, 0.4807], ["B", 0.1568, 0.637, 0.5157], ["Ta", 0.0807, 0.3172, 0.9209], ["O", 0.8132, 0.3201, 0.344], ["B", 0.682, 0.0278, 0.2829], ["O", 0.3186, 0.6934, 0.0392], ["B", 0.2603, 0.1156, 0.9835], ["O", 0.2892, 0.086, 0.5523], ["O", 0.5139, 0.2513, 0.7536], ["O", 0.3799, 0.4139, 0.3932], ["O", 0.5484, 0.2043, 0.0184], ["Ta", 0.5684, 0.8916, 0.936], ["O", 0.5574, 0.5876, 0.5952], ["O", 0.225, 0.7755, 0.828], ["O", 0.5624, 0.7413, 0.0051], ["O", 0.0502, 0.6101, 0.8081], ["O", 0.9625, 0.2333, 0.0296], ["O", 0.1115, 0.7982, 0.0224], ["B", 0.3644, 0.4641, 0.9234], ["Ta", 0.2188, 0.3973, 0.4243], ["B", 0.2389, 0.1217, 0.4521], ["B", 0.4776, 0.1135, 0.0364], ["O", 0.9369, 0.4111, 0.1867], ["O", 0.6259, 0.2385, 0.4289], ["Ta", 0.8669, 0.1724, 0.7307], ["O", 0.4542, 0.7835, 0.2155], ["O", 0.9404, 0.6107, 0.3221], ["B", 0.4714, 0.3545, 0.7858], ["Ta", 0.2283, 0.524, 0.1333], ["O", 0.0481, 0.3861, 0.4166], ["O", 0.1557, 0.3754, 0.7841], ["O", 0.3262, 0.8892, 0.3339], ["O", 0.7882, 0.5584, 0.0857], ["O", 0.8654, 0.8426, 0.3998], ["O", 0.901, 0.8352, 0.8034], ["Ta", 0.7449, 0.3345, 0.4947], ["O", 0.3741, 0.4874, 0.0376], ["Ta", 0.9932, 0.7584, 0.3614], ["O", 0.9489, 0.4317, 0.926], ["Ta", 0.8521, 0.4133, 0.0502], ["Ta", 0.8426, 0.8977, 0.1124], ["O", 0.2201, 0.3941, 0.5921], ["O", 0.1536, 0.4375, 0.0167], ["O", 0.7914, 0.6102, 0.8056], ["O", 0.5659, 0.5465, 0.1621], ["Ta", 0.4954, 0.4671, 0.2904], ["Ta", 0.4641, 0.6626, 0.108], ["O", 0.1219, 0.6483, 0.1621], ["O", 0.7803, 0.0624, 0.8277], ["O", 0.4049, 0.0839, 0.7145], ["O", 0.5268, 0.0063, 0.0495], ["Ta", 0.2647, 0.8549, 0.9788], ["O", 0.3153, 0.5432, 0.8497], ["O", 0.6487, 0.8674, 0.7984], ["O", 0.1271, 0.8549, 0.3541], ["O", 0.8963, 0.0297, 0.6572], ["O", 0.8027, 0.7955, 0.6076], ["O", 0.6164, 0.7292, 0.4637], ["O", 0.6311, 0.1296, 0.2557], ["O", 0.9979, 0.2196, 0.8033], ["O", 0.7773, 0.9907, 0.2213], ["B", 0.2109, 0.331, 0.6891], ["O", 0.1968, 0.0407, 0.3799], ["O", 0.406, 0.3633, 0.8823], ["B", 0.2166, 0.9284, 0.3571], ["Ta", 0.6862, 0.1846, 0.9295], ["B", 0.5641, 0.4784, 0.6395], ["O", 0.554, 0.3193, 0.2579], ["O", 0.6815, 0.9678, 0.5886], ["O", 0.2258, 0.0094, 0.9479], ["O", 0.9528, 0.0206, 0.0643], ["O", 0.7234, 0.3333, 0.012], ["O", 0.216, 0.6463, 0.619], ["B", 0.3186, 0.1357, 0.653], ["Ta", 0.7842, 0.9193, 0.7166], ["B", 0.9092, 0.1278, 0.0437], ["O", 0.5651, 0.0778, 0.8418], ["O", 0.1889, 0.2068, 0.964], ["O", 0.7316, 0.9039, 0.0048], ["O", 0.3068, 0.8971, 0.1329], ["O", 0.587, 0.5392, 0.3999], ["O", 0.1988, 0.4232, 0.2488], ["O", 0.1966, 0.5644, 0.4366], ["O", 0.2624, 0.2261, 0.7017], ["O", 0.7901, 0.1297, 0.0379], ["O", 0.2292, 0.2337, 0.4238], ["B", 0.4919, 0.1357, 0.7718], ["B", 0.5886, 0.6186, 0.4884], ["B", 0.3628, 0.8584, 0.2281], ["Ta", 0.2039, 0.6319, 0.7762], ["O", 0.7507, 0.2677, 0.8042], ["O", 0.0598, 0.7009, 0.5007], ["O", 0.8833, 0.7203, 0.0145], ["O", 0.7734, 0.7491, 0.1746], ["O", 0.6352, 0.3995, 0.5957], ["O", 0.8254, 0.4781, 0.4808], ["B", 0.8089, 0.6719, 0.0974], ["B", 0.0771, 0.7507, 0.1218], ["O", 0.3663, 0.5674, 0.2312], ["O", 0.4942, 0.4541, 0.7292], ["B", 0.6041, 0.2267, 0.3148], ["O", 0.9931, 0.8048, 0.1884], ["Ta", 0.9218, 0.4462, 0.3483], ["Ta", 0.9089, 0.6854, 0.8543], ["O", 0.3619, 0.1331, 0.0374], ["O", 0.412, 0.8709, 0.9023], ["O", 0.8418, 0.249, 0.5874], ["O", 0.6492, 0.9551, 0.366]]}, "structure_after_r2scan": {"lattice_angstrom": [[11.881, 0.021, -0.196], [0.021, 10.794, -0.624], [-0.196, -0.624, 12.105]], "sites_fractional": [["Ta", 0.7362, 0.8991, 0.5103], ["B", 0.1435, 0.6707, 0.5431], ["Ta", 0.0755, 0.3031, 0.9088], ["O", 0.8301, 0.2868, 0.359], ["B", 0.6976, 0.0452, 0.3009], ["O", 0.3014, 0.6794, 0.0786], ["B", 0.2678, 0.1002, 0.9385], ["O", 0.2957, 0.0732, 0.5128], ["O", 0.4892, 0.2876, 0.689], ["O", 0.38, 0.4519, 0.4144], ["O", 0.5575, 0.1983, 0.0247], ["Ta", 0.5642, 0.834, 0.935], ["O", 0.5934, 0.64, 0.6051], ["O", 0.1889, 0.7081, 0.8717], ["O", 0.5792, 0.6731, 0.9972], ["O", 0.0194, 0.568, 0.78], ["O", 0.9845, 0.2175, 0.0136], ["O", 0.1167, 0.8212, 0.0627], ["B", 0.3855, 0.461, 0.9099], ["Ta", 0.2212, 0.4222, 0.4158], ["B", 0.2506, 0.1235, 0.4215], ["B", 0.4743, 0.1134, 0.9982], ["O", 0.9366, 0.3712, 0.1951], ["O", 0.6206, 0.2745, 0.4222], ["Ta", 0.8386, 0.1583, 0.7205], ["O", 0.4743, 0.7908, 0.1853], ["O", 0.9513, 0.6068, 0.3312], ["B", 0.4988, 0.3949, 0.7583], ["Ta", 0.2293, 0.5301, 0.1325], ["O", 0.0564, 0.3837, 0.421], ["O", 0.1438, 0.3729, 0.7791], ["O", 0.3242, 0.8578, 0.3011], ["O", 0.7948, 0.5259, 0.1315], ["O", 0.8737, 0.8665, 0.4288], ["O", 0.8844, 0.7876, 0.8469], ["Ta", 0.7565, 0.3382, 0.4986], ["O", 0.3817, 0.4796, 0.0251], ["Ta", 0.9939, 0.7703, 0.3741], ["O", 0.9434, 0.4474, 0.9541], ["Ta", 0.8527, 0.3757, 0.0578], ["Ta", 0.83, 0.8824, 0.1195], ["O", 0.2102, 0.4271, 0.6145], ["O", 0.157, 0.4226, 0.0171], ["O", 0.7754, 0.5569, 0.8099], ["O", 0.5724, 0.5422, 0.1859], ["Ta", 0.49, 0.4811, 0.3093], ["Ta", 0.4755, 0.6311, 0.1013], ["O", 0.1091, 0.6438, 0.1633], ["O", 0.7666, 0.0618, 0.8554], ["O", 0.396, 0.0956, 0.6836], ["O", 0.5073, 0.9914, 0.9838], ["Ta", 0.2623, 0.8247, 0.9851], ["O", 0.312, 0.51, 0.8386], ["O", 0.641, 0.844, 0.8061], ["O", 0.1368, 0.8474, 0.3573], ["O", 0.9153, 0.9972, 0.7235], ["O", 0.7956, 0.7947, 0.6231], ["O", 0.6194, 0.7835, 0.4746], ["O", 0.623, 0.1264, 0.2594], ["O", 0.9628, 0.2397, 0.7976], ["O", 0.7808, 0.9952, 0.2335], ["B", 0.1961, 0.3327, 0.6781], ["O", 0.2145, 0.0431, 0.334], ["O", 0.4741, 0.392, 0.8684], ["B", 0.2251, 0.9159, 0.3311], ["Ta", 0.6708, 0.2011, 0.9149], ["B", 0.5971, 0.5249, 0.6438], ["O", 0.5201, 0.3132, 0.2603], ["O", 0.7223, 0.0198, 0.6325], ["O", 0.2438, 0.9778, 0.9223], ["O", 0.9209, 0.0098, 0.0553], ["O", 0.7124, 0.3661, 0.9755], ["O", 0.1851, 0.6757, 0.6501], ["B", 0.3086, 0.1305, 0.6177], ["Ta", 0.7992, 0.8894, 0.7618], ["B", 0.9048, 0.129, 0.0387], ["O", 0.5464, 0.1398, 0.8133], ["O", 0.1849, 0.1818, 0.9077], ["O", 0.7056, 0.8822, 0.0257], ["O", 0.3309, 0.9189, 0.1185], ["O", 0.5866, 0.5712, 0.4132], ["O", 0.2013, 0.4388, 0.2594], ["O", 0.1912, 0.5944, 0.4613], ["O", 0.2298, 0.2137, 0.6606], ["O", 0.8013, 0.1902, 0.0508], ["O", 0.2462, 0.2478, 0.4169], ["B", 0.4789, 0.1734, 0.7306], ["B", 0.6007, 0.6645, 0.4992], ["B", 0.3759, 0.8598, 0.2025], ["Ta", 0.178, 0.5713, 0.764], ["O", 0.7252, 0.2641, 0.7787], ["O", 0.0516, 0.7395, 0.5174], ["O", 0.8633, 0.6898, 0.0341], ["O", 0.7685, 0.7426, 0.1954], ["O", 0.6661, 0.4329, 0.6028], ["O", 0.8337, 0.4868, 0.4753], ["B", 0.8044, 0.648, 0.1232], ["B", 0.071, 0.7617, 0.1407], ["O", 0.3726, 0.5603, 0.2288], ["O", 0.5246, 0.5066, 0.7247], ["B", 0.5885, 0.2351, 0.315], ["O", 0.982, 0.8132, 0.2038], ["Ta", 0.928, 0.4278, 0.35], ["Ta", 0.8971, 0.6134, 0.8761], ["O", 0.3651, 0.1525, 0.9832], ["O", 0.4075, 0.7835, 0.9172], ["O", 0.8413, 0.2308, 0.5832], ["O", 0.6903, 0.0108, 0.404]]}, "run_times": ["r²SCAN and HSE06 on the channel in our DFT code, 2 runs (3 to 12 atoms): 22 to 28 s each on 16 vCPUs (AMD EPYC, Intel Xeon).", "melt, quench and vibrations of the glass with PET-MAD, 6 runs (108 atoms): 2,777 to 2,928 s each on 4 vCPUs (AMD EPYC).", "r²SCAN relaxation of the glass in our DFT code, 6 runs (108 atoms): 196 to 463 s each on 16 vCPUs (AMD EPYC).", "levels of the glass in our DFT code, once with HSE06 and twice with dielectric-dependent PBE0, 6 runs (108 atoms): 207 to 938 s each on 16 vCPUs (AMD EPYC).", "melt and quench of the film with PET-MAD, 16 runs (132 atoms): 1,993 to 2,353 s each on 4 vCPUs (AMD EPYC).", "relaxation of the sheet on the film with PET-MAD and D3, 16 runs (168 atoms): 502 to 789 s each on 4 vCPUs (AMD EPYC).", "r²SCAN+rVV10 relaxation of the stack in our DFT code, 16 runs (168 atoms): 70 to 147 s each on 16 vCPUs (AMD EPYC, Intel Xeon)."]}